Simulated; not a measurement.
{"formula": "Cu3Sn", "space_group": "P6_3/mmc", "property": "vacancy", "of": {"defect": "Sn vacancy", "ends_as": "Cu on Sn's site beside a vacancy of Cu", "charge": 0}, "method": {"name": "r²SCAN supercell, relaxed in a fixed cell", "program": "dft", "known_error": "In 25 pure metals the vacancy's energy was 0.3 eV from the measured one on average and up to 1.1 eV off; no alloy or metallic compound was checked, and of magnetic compounds only two oxides, whose O vacancies were 0.3 and 0.9 eV too high."}, "notes": ["It is in a supercell of 48 atoms that repeats every 9.5 Å.", "The values leave out spin–orbit coupling.", "The remaining notes are on the crystal's structure and ground state.", "r²SCAN puts grey tin, the reference for Sn, about 0.1 eV per atom too far below white tin, the metal (against the real difference in Mehl et al., arXiv:2010.07168). So a metal's formation energy can be about 0.1 eV too high for each Sn atom, as our fit to measured intermetallics also finds, with a wide scatter. That changes its energy above the hull only where elemental Sn is a competing phase."], "caution": "Some of these results are doubtful; see the notes after them.", "structure": {"cell": {"a": 5.512, "c": 4.27}, "sites": [["Cu", "6h", 0.8446, 0.6892, 0.25], ["Sn", "2c", "1/3", "2/3", 0.25]], "relaxed_in": "r²SCAN", "starting_structure": "a calculated one from the Materials Project"}, "values": {"formation_energy_with_its_atom_put_in_its_element_eV": 0.9, "the_same_with_no_atom_moved_eV": 1.67, "element_as": "grey Sn (space group Fd-3m)", "change_of_net_moment_muB": 0.0}, "ground_state": {"method": "r²SCAN", "program": "dft", "energy_above_hull_meV_per_atom": 26, "magnetic_order": "none"}, "notes_on_the_results": {"notes": ["Relaxing moves the nearest atoms: 12 Cu by 0.04 to 2.70 Å inwards. One Cu atom moves into the empty site and leaves its own, so the defect is an antisite beside a vacancy of Cu. The distances that shorten by 0.4 Å or more, to under 3.6 Å, are 2 Cu–Cu from 3.93 to 2.59 Å, 2 Cu–Cu from 5.19 to 2.63 Å, 2 Cu–Cu from 4.79 to 2.62 Å and 1 Cu–Cu from 4.27 to 2.62 Å.", "The final run's finer k-points lowered the vacancy's energy by 0.12 eV, which is included. A learned potential (PET-OMat) gave DFT its first guess. It also pushed the atoms around this vacancy to look for other minima, and the lowest that it reached in that way led DFT to the form that counts. Such a search can miss a still lower one. Also relaxed: the same site from its first guess, 0.56 eV higher (its largest move is Cu's 0.13 Å). That comparison is only on the relaxation's coarser k-points.", "The crystal lies above a mixture that has elemental Sn, so Sn's chemical potential in it may be above the element's, which would raise the energy by as much."]}, "run_times": {"this_property": ["The learned potential PET-OMat, relaxations of a supercell with a vacancy (47 atoms, 1 defect position): 56 s on 16 vCPUs (AMD EPYC).", "r²SCAN relaxation in a fixed cell, 3 runs (3×3×3 k-mesh, 4 steps): from 33 s to 78 s (both of those: 47 atoms) on 16 vCPUs (AMD EPYC), summing to 3.0 min.", "r²SCAN single point, 5 runs (47 atoms): from 39 s (3×3×3 k-mesh, spin-polarised) to 5.3 min (6×6×6 k-mesh) on 16 vCPUs (AMD EPYC), summing to 11 min.", "r²SCAN single point, 3 runs: from 7 s (8 atoms, 162 k-points) to 70 s (47 atoms, 3×3×3 k-mesh) on 4 vCPUs (AMD EPYC), summing to 98 s.", "Together these used 4.0 vCPU-hours.", "Its runs, timed or not, include those on the perfect crystal, but not any shared ones behind its element's energy."]}}